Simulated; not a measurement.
{"material": "amorphous SnTiO₄ on 4H-SiC", "family": "amorphous insulators on GaN and silicon carbide", "design": {"channel": "4H-SiC", "host": "Ti", "guest": "Sn", "share": 0.5, "nitrogen": 0}, "what": "one periodic stack of amorphous SnTiO₄ and 4H-SiC(0001), with two interfaces", "formula": "Sn17Ti17C120H24O80Si120", "method": "Quenched from the melt with the learned potential PET-MAD, and partly relaxed in r²SCAN with the channel's inner planes held. The barriers use this stack's line-up, HSE06 edges for the channel, and dielectric-dependent PBE0 edges for the vibrating glass. The channel is two mirrored halves, whose backs are capped with hydrogen and face each other across a gap.", "check_against_measurements": {"summary": "Barriers for holes were compared with 18 photoemission values from three groups, mostly of simple oxides on GaN. A change of insulator within one group's values was 0.63 eV off, against 1.03 eV for predicting no change, but among the metal oxides alone it was hardly better than predicting no change. Barriers for electrons failed the same check (1.6 eV off, no better than no change), and oxynitrides, the interface's own dipole and the other properties are unchecked.", "properties": {"barrier for holes": {"bar": "missed, with an error in a change of 0.63 eV, where 0.5 was allowed and predicting no change gives 1.03", "least_change_taken_as_resolved": "0.65 eV"}}, "failed": {"barrier for electrons": "an error in a change of 1.63 eV, against a bar of 0.50 and 1.60 for predicting no change"}}, "known_limit": "Against 12 measured cases on GaN and SiC, ten of this method's conduction edges were within about 0.8 eV, as often high as low. MgO's was about 3 eV too low, and that of an oxide of Al and Ti 1.5 eV too high. So a change in the barrier for electrons between insulators was no better than predicting none.", "caveats": ["By our own rule, a cell is partly crystallised if its cations' strongest Bragg peak is over half a perfect crystal's. Glassy ones have 0.15 to 0.4 of it, and some lie between.", "The hybrid's gaps of these glasses can miss those of real films by about 2 eV either way. Silica's is 9.9 eV against a measured 8.9 (Afanas'ev and Stesmans, 2000), and MgO's barriers on GaN are 2.3 eV for holes and 0.1 for electrons, against a measured 1.2 and 2.8 (Supardan and colleagues, 2019)."], "quench_ps": 14.4, "partly_crystallised": false, "strongest_bragg_peak_of_the_cations": 0.321, "barriers_ev": {"electrons": -0.675, "holes": 2.021}, "r2scan_gap_at_one_k_point_ev": 1.941, "largest_force_left_ev_angstrom": 0.09, "structure_from_learned_potential": {"lattice_angstrom": [[9.228, 5.328, 0.0], [-9.228, 5.328, 0.0], [0.0, 0.0, 45.7]], "sites_fractional": [["Si", 0.9985, 0.4973, 0.6003], ["Si", 0.1635, 0.8334, 0.5999], ["Si", 0.9998, 0.0023, 0.5984], ["Si", 0.1653, 0.3354, 0.5996], ["Si", 0.3356, 0.6705, 0.5995], ["Si", 0.329, 0.1693, 0.6015], ["Si", 0.5, 0.5028, 0.6005], ["Si", 0.6689, 0.8335, 0.5994], ["Si", 0.4963, 0.9983, 0.6011], ["Si", 0.6641, 0.3335, 0.5987], ["Si", 0.8297, 0.6628, 0.5998], ["Si", 0.8324, 0.1667, 0.5985], ["C", 0.1657, 0.6668, 0.5866], ["C", 0.3313, 0.0019, 0.5871], ["C", 0.1652, 0.1685, 0.5855], ["C", 0.3335, 0.502, 0.5863], ["C", 0.5025, 0.8359, 0.5858], ["C", 0.4968, 0.3342, 0.5865], ["C", 0.6663, 0.6662, 0.5858], ["C", 0.8327, 0.0003, 0.5855], ["C", 0.6633, 0.1653, 0.5864], ["C", 0.833, 0.4998, 0.5858], ["C", 0.996, 0.8321, 0.5861], ["C", 0.9987, 0.3333, 0.5854], ["Si", 0.1665, 0.6666, 0.545], ["Si", 0.3331, 0.0006, 0.5453], ["Si", 0.1667, 0.167, 0.5446], ["Si", 0.3335, 0.5004, 0.5449], ["Si", 0.5005, 0.834, 0.5447], ["Si", 0.4989, 0.3334, 0.545], ["Si", 0.6665, 0.6663, 0.5446], ["Si", 0.8331, 1.0, 0.5443], ["Si", 0.6656, 0.166, 0.5448], ["Si", 0.8335, 0.5002, 0.5446], ["Si", 0.9991, 0.8328, 0.5447], ["Si", 0.9999, 0.3335, 0.5445], ["C", 0.1667, 0.5, 0.5309], ["C", 0.3333, 0.8333, 0.5309], ["C", 0.1667, 1.0, 0.5309], ["C", 0.3333, 0.3333, 0.5309], ["C", 0.5, 0.6667, 0.5309], ["C", 0.5, 0.1667, 0.5309], ["C", 0.6667, 0.5, 0.5309], ["C", 0.8333, 0.8333, 0.5309], ["C", 0.6667, 1.0, 0.5309], ["C", 0.8333, 0.3333, 0.5309], ["C", 0.0, 0.6667, 0.5309], ["C", 0.0, 0.1667, 0.5309], ["Si", 0.1667, 0.5, 0.4895], ["Si", 0.3333, 0.8333, 0.4895], ["Si", 0.1667, 1.0, 0.4895], ["Si", 0.3333, 0.3333, 0.4895], ["Si", 0.5, 0.6667, 0.4895], ["Si", 0.5, 0.1667, 0.4895], ["Si", 0.6667, 0.5, 0.4895], ["Si", 0.8333, 0.8333, 0.4895], ["Si", 0.6667, 1.0, 0.4895], ["Si", 0.8333, 0.3333, 0.4895], ["Si", 0.0, 0.6667, 0.4895], ["Si", 0.0, 0.1667, 0.4895], ["C", 0.1667, 0.6667, 0.4757], ["C", 0.3333, 0.0, 0.4757], ["C", 0.1667, 0.1667, 0.4757], ["C", 0.3333, 0.5, 0.4757], ["C", 0.5, 0.8333, 0.4757], ["C", 0.5, 0.3333, 0.4757], ["C", 0.6667, 0.6667, 0.4757], ["C", 0.8333, 0.0, 0.4757], ["C", 0.6667, 0.1667, 0.4757], ["C", 0.8333, 0.5, 0.4757], ["C", 0.0, 0.8333, 0.4757], ["C", 0.0, 0.3333, 0.4757], ["Si", 0.1667, 0.6667, 0.4344], ["Si", 0.3333, 0.0, 0.4344], ["Si", 0.1667, 0.1667, 0.4344], ["Si", 0.3333, 0.5, 0.4344], ["Si", 0.5, 0.8333, 0.4344], ["Si", 0.5, 0.3333, 0.4344], ["Si", 0.6667, 0.6667, 0.4344], ["Si", 0.8333, 0.0, 0.4344], ["Si", 0.6667, 0.1667, 0.4344], ["Si", 0.8333, 0.5, 0.4344], ["Si", 0.0, 0.8333, 0.4344], ["Si", 0.0, 0.3333, 0.4344], ["C", 1.0, 0.5, 0.4207], ["C", 0.1667, 0.8333, 0.4207], ["C", 0.0, 0.0, 0.4207], ["C", 0.1667, 0.3333, 0.4207], ["C", 0.3333, 0.6667, 0.4207], ["C", 0.3333, 0.1667, 0.4207], ["C", 0.5, 0.5, 0.4207], ["C", 0.6667, 0.8333, 0.4207], ["C", 0.5, 1.0, 0.4207], ["C", 0.6667, 0.3333, 0.4207], ["C", 0.8333, 0.6667, 0.4207], ["C", 0.8333, 0.1667, 0.4207], ["Si", 1.0, 0.5, 0.3793], ["Si", 0.1667, 0.8333, 0.3793], ["Si", 0.0, 0.0, 0.3793], ["Si", 0.1667, 0.3333, 0.3793], ["Si", 0.3333, 0.6667, 0.3793], ["Si", 0.3333, 0.1667, 0.3793], ["Si", 0.5, 0.5, 0.3793], ["Si", 0.6667, 0.8333, 0.3793], ["Si", 0.5, 1.0, 0.3793], ["Si", 0.6667, 0.3333, 0.3793], ["Si", 0.8333, 0.6667, 0.3793], ["Si", 0.8333, 0.1667, 0.3793], ["C", 0.1667, 0.6667, 0.3655], ["C", 0.3333, 0.0, 0.3655], ["C", 0.1667, 0.1667, 0.3655], ["C", 0.3333, 0.5, 0.3655], ["C", 0.5, 0.8333, 0.3655], ["C", 0.5, 0.3333, 0.3655], ["C", 0.6667, 0.6667, 0.3655], ["C", 0.8333, 0.0, 0.3655], ["C", 0.6667, 0.1667, 0.3655], ["C", 0.8333, 0.5, 0.3655], ["C", 0.0, 0.8333, 0.3655], ["C", 0.0, 0.3333, 0.3655], ["H", 0.1667, 0.6667, 0.3421], ["H", 0.3333, 0.0, 0.3421], ["H", 0.1667, 0.1667, 0.3421], ["H", 0.3333, 0.5, 0.3421], ["H", 0.5, 0.8333, 0.3421], ["H", 0.5, 0.3333, 0.3421], ["H", 0.6667, 0.6667, 0.3421], ["H", 0.8333, 0.0, 0.3421], ["H", 0.6667, 0.1667, 0.3421], ["H", 0.8333, 0.5, 0.3421], ["H", 0.0, 0.8333, 0.3421], ["H", 0.0, 0.3333, 0.3421], ["Si", 0.9977, 0.4981, 0.9999], ["Si", 0.1674, 0.8363, 0.999], ["Si", 0.9978, 0.999, 0.9994], ["Si", 0.1645, 0.333, 0.0002], ["Si", 0.3338, 0.6673, 0.0001], ["Si", 0.3316, 0.1653, 0.9995], ["Si", 0.4989, 0.4996, 0.0002], ["Si", 0.6654, 0.8334, 0.9997], ["Si", 0.4985, 0.9981, 0.0007], ["Si", 0.6672, 0.3344, 0.0], ["Si", 0.8333, 0.6661, 1.0], ["Si", 0.8303, 0.1652, 0.0007], ["C", 0.165, 0.6661, 0.0128], ["C", 0.3338, 0.0002, 0.0141], ["C", 0.1651, 0.1662, 0.0134], ["C", 0.332, 0.4995, 0.0137], ["C", 0.4999, 0.8332, 0.0143], ["C", 0.4999, 0.333, 0.0134], ["C", 0.666, 0.6674, 0.0135], ["C", 0.8316, 0.9996, 0.0138], ["C", 0.6647, 0.1665, 0.0137], ["C", 0.8328, 0.4994, 0.0141], ["C", 0.9996, 0.8337, 0.0135], ["C", 0.9971, 0.332, 0.0141], ["Si", 0.1662, 0.6667, 0.0546], ["Si", 0.3332, 1.0, 0.055], ["Si", 0.1663, 0.1664, 0.0547], ["Si", 0.3331, 0.4999, 0.055], ["Si", 0.5, 0.8333, 0.0552], ["Si", 0.5, 0.3332, 0.0548], ["Si", 0.6667, 0.667, 0.0548], ["Si", 0.8331, 0.9998, 0.055], ["Si", 0.6662, 0.1667, 0.0551], ["Si", 0.8333, 0.5, 0.0551], ["Si", 0.0001, 0.8336, 0.0547], ["Si", 0.9994, 0.3331, 0.0552], ["C", 0.1667, 0.5, 0.0688], ["C", 0.3333, 0.8333, 0.0688], ["C", 0.1667, 1.0, 0.0688], ["C", 0.3333, 0.3333, 0.0688], ["C", 0.5, 0.6667, 0.0688], ["C", 0.5, 0.1667, 0.0688], ["C", 0.6667, 0.5, 0.0688], ["C", 0.8333, 0.8333, 0.0688], ["C", 0.6667, 1.0, 0.0688], ["C", 0.8333, 0.3333, 0.0688], ["C", 0.0, 0.6667, 0.0688], ["C", 0.0, 0.1667, 0.0688], ["Si", 0.1667, 0.5, 0.1102], ["Si", 0.3333, 0.8333, 0.1102], ["Si", 0.1667, 1.0, 0.1102], ["Si", 0.3333, 0.3333, 0.1102], ["Si", 0.5, 0.6667, 0.1102], ["Si", 0.5, 0.1667, 0.1102], ["Si", 0.6667, 0.5, 0.1102], ["Si", 0.8333, 0.8333, 0.1102], ["Si", 0.6667, 1.0, 0.1102], ["Si", 0.8333, 0.3333, 0.1102], ["Si", 0.0, 0.6667, 0.1102], ["Si", 0.0, 0.1667, 0.1102], ["C", 0.1667, 0.6667, 0.124], ["C", 0.3333, 0.0, 0.124], ["C", 0.1667, 0.1667, 0.124], ["C", 0.3333, 0.5, 0.124], ["C", 0.5, 0.8333, 0.124], ["C", 0.5, 0.3333, 0.124], ["C", 0.6667, 0.6667, 0.124], ["C", 0.8333, 0.0, 0.124], ["C", 0.6667, 0.1667, 0.124], ["C", 0.8333, 0.5, 0.124], ["C", 0.0, 0.8333, 0.124], ["C", 0.0, 0.3333, 0.124], ["Si", 0.1667, 0.6667, 0.1653], ["Si", 0.3333, 0.0, 0.1653], ["Si", 0.1667, 0.1667, 0.1653], ["Si", 0.3333, 0.5, 0.1653], ["Si", 0.5, 0.8333, 0.1653], ["Si", 0.5, 0.3333, 0.1653], ["Si", 0.6667, 0.6667, 0.1653], ["Si", 0.8333, 0.0, 0.1653], ["Si", 0.6667, 0.1667, 0.1653], ["Si", 0.8333, 0.5, 0.1653], ["Si", 0.0, 0.8333, 0.1653], ["Si", 0.0, 0.3333, 0.1653], ["C", 1.0, 0.5, 0.1789], ["C", 0.1667, 0.8333, 0.1789], ["C", 0.0, 0.0, 0.1789], ["C", 0.1667, 0.3333, 0.1789], ["C", 0.3333, 0.6667, 0.1789], ["C", 0.3333, 0.1667, 0.1789], ["C", 0.5, 0.5, 0.1789], ["C", 0.6667, 0.8333, 0.1789], ["C", 0.5, 1.0, 0.1789], ["C", 0.6667, 0.3333, 0.1789], ["C", 0.8333, 0.6667, 0.1789], ["C", 0.8333, 0.1667, 0.1789], ["Si", 1.0, 0.5, 0.2204], ["Si", 0.1667, 0.8333, 0.2204], ["Si", 0.0, 0.0, 0.2204], ["Si", 0.1667, 0.3333, 0.2204], ["Si", 0.3333, 0.6667, 0.2204], ["Si", 0.3333, 0.1667, 0.2204], ["Si", 0.5, 0.5, 0.2204], ["Si", 0.6667, 0.8333, 0.2204], ["Si", 0.5, 1.0, 0.2204], ["Si", 0.6667, 0.3333, 0.2204], ["Si", 0.8333, 0.6667, 0.2204], ["Si", 0.8333, 0.1667, 0.2204], ["C", 0.1667, 0.6667, 0.2342], ["C", 0.3333, 0.0, 0.2342], ["C", 0.1667, 0.1667, 0.2342], ["C", 0.3333, 0.5, 0.2342], ["C", 0.5, 0.8333, 0.2342], ["C", 0.5, 0.3333, 0.2342], ["C", 0.6667, 0.6667, 0.2342], ["C", 0.8333, 0.0, 0.2342], ["C", 0.6667, 0.1667, 0.2342], ["C", 0.8333, 0.5, 0.2342], ["C", 0.0, 0.8333, 0.2342], ["C", 0.0, 0.3333, 0.2342], ["H", 0.1667, 0.6667, 0.2576], ["H", 0.3333, 0.0, 0.2576], ["H", 0.1667, 0.1667, 0.2576], ["H", 0.3333, 0.5, 0.2576], ["H", 0.5, 0.8333, 0.2576], ["H", 0.5, 0.3333, 0.2576], ["H", 0.6667, 0.6667, 0.2576], ["H", 0.8333, 0.0, 0.2576], ["H", 0.6667, 0.1667, 0.2576], ["H", 0.8333, 0.5, 0.2576], ["H", 0.0, 0.8333, 0.2576], ["H", 0.0, 0.3333, 0.2576], ["O", 0.1502, 0.3394, 0.9649], ["O", 0.7974, 0.2347, 0.7425], ["Ti", 0.0201, 0.3363, 0.9384], ["Sn", 0.9364, 0.343, 0.6677], ["O", 0.5403, 0.292, 0.6891], ["O", 0.9452, 0.6969, 0.7989], ["Ti", 0.4699, 0.6442, 0.7749], ["O", 0.9756, 0.5488, 0.7458], ["Ti", 0.1846, 0.8085, 0.8824], ["Sn", 0.1814, 0.2057, 0.6635], ["Sn", 0.6886, 0.9071, 0.8692], ["O", 0.4378, 0.5174, 0.8539], ["Ti", 0.9613, 0.3808, 0.7552], ["O", 0.0017, 0.0289, 0.7463], ["O", 0.9912, 0.1867, 0.6798], ["O", 0.8238, 0.1626, 0.9639], ["O", 0.6776, 0.5306, 0.9119], ["O", 0.9637, 0.6572, 0.9076], ["O", 0.1764, 0.8492, 0.964], ["O", 0.6809, 0.3356, 0.9636], ["O", 0.9615, 0.1734, 0.9166], ["Ti", 0.4613, 0.8042, 0.9353], ["O", 0.1413, 0.0254, 0.6875], ["O", 0.1196, 0.3475, 0.7442], ["Sn", 0.9921, 0.8325, 0.6579], ["Sn", 0.4741, 0.3925, 0.7187], ["Sn", 0.445, 0.2196, 0.7816], ["O", 0.6484, 0.9763, 0.9163], ["O", 0.8564, 0.8818, 0.6866], ["O", 0.5032, 0.9959, 0.9642], ["O", 0.326, 0.2548, 0.7502], ["O", 0.3176, 0.1794, 0.6368], ["O", 0.5806, 0.8596, 0.6807], ["Ti", 0.1441, 0.2012, 0.7637], ["Ti", 0.5028, 0.5114, 0.9255], ["Sn", 0.1116, 0.6824, 0.7157], ["O", 0.4795, 0.0181, 0.7278], ["O", 0.9878, 0.9966, 0.964], ["O", 0.2979, 0.8315, 0.7883], ["Ti", 0.5498, 0.6631, 0.6661], ["O", 0.8215, 0.4415, 0.6846], ["Sn", 0.6512, 0.1605, 0.9351], ["O", 0.8135, 0.8632, 0.9016], ["O", 0.5156, 0.522, 0.6363], ["O", 0.2214, 0.0683, 0.789], ["O", 0.9716, 0.7339, 0.6961], ["O", 0.5338, 0.0969, 0.7854], ["O", 0.8947, 0.4104, 0.855], ["Ti", 0.0123, 0.9242, 0.7162], ["O", 0.4967, 0.4972, 0.9647], ["O", 0.118, 0.6046, 0.8245], ["O", 0.4985, 0.3519, 0.8139], ["Ti", 0.9315, 0.3007, 0.8768], ["O", 0.0903, 0.4871, 0.6962], ["O", 0.5585, 0.8376, 0.7687], ["O", 0.7429, 0.5327, 0.8472], ["O", 0.5433, 0.8737, 0.8391], ["O", 0.7414, 0.1671, 0.6839], ["O", 0.0076, 0.7386, 0.8571], ["O", 0.2777, 0.6742, 0.8714], ["Sn", 0.1241, 0.8564, 0.7845], ["O", 0.1725, 0.9489, 0.9016], ["O", 0.5969, 0.6237, 0.795], ["O", 0.8272, 0.6567, 0.6368], ["O", 0.9652, 0.372, 0.795], ["Ti", 0.6864, 0.4541, 0.6655], ["Sn", 0.8393, 0.5157, 0.9372], ["O", 0.6631, 0.842, 0.9635], ["O", 0.9942, 0.4875, 0.6356], ["O", 0.483, 0.983, 0.6369], ["O", 0.6174, 0.5671, 0.6897], ["Ti", 0.1302, 0.4234, 0.8154], ["Ti", 0.5788, 0.5309, 0.831], ["O", 0.0026, 0.0039, 0.635], ["O", 0.3359, 0.8399, 0.9171], ["O", 0.1055, 0.4474, 0.9071], ["O", 0.2913, 0.3434, 0.6962], ["Sn", 0.7855, 0.0105, 0.6679], ["O", 0.3293, 0.1632, 0.9644], ["O", 0.83, 0.3293, 0.9166], ["O", 0.2653, 0.811, 0.6871], ["O", 0.5898, 0.3334, 0.7459], ["O", 0.3842, 0.612, 0.684], ["O", 0.7148, 0.7467, 0.8533], ["O", 0.9852, 0.482, 0.9635], ["O", 0.3408, 0.3827, 0.9089], ["Sn", 0.824, 0.6899, 0.882], ["O", 0.6666, 0.3432, 0.6341], ["O", 0.3229, 0.5873, 0.8034], ["O", 0.435, 0.5367, 0.74], ["O", 0.4814, 0.6687, 0.9126], ["O", 0.1623, 0.3388, 0.6351], ["Sn", 0.8365, 0.9819, 0.9368], ["O", 0.1154, 0.3617, 0.8544], ["Ti", 0.9376, 0.5855, 0.8317], ["Sn", 0.286, 0.4982, 0.8819], ["Sn", 0.3015, 0.0094, 0.9358], ["O", 0.1164, 0.8529, 0.7406], ["O", 0.1508, 0.8311, 0.6354], ["Sn", 0.3347, 0.7635, 0.8304], ["O", 0.3502, 0.6819, 0.9648], ["O", 0.2829, 0.9001, 0.8506], ["O", 0.8293, 0.6552, 0.9648], ["O", 0.3537, 0.6885, 0.6349], ["O", 0.8135, 0.1184, 0.8643], ["O", 0.6841, 0.8323, 0.6353], ["O", 0.4853, 0.1502, 0.9159], ["Sn", 0.6412, 0.213, 0.7162], ["Ti", 0.2593, 0.5078, 0.7157], ["O", 0.2755, 0.6599, 0.7363], ["Ti", 0.4656, 0.938, 0.7633], ["Ti", 0.4029, 0.8292, 0.6637], ["O", 0.836, 0.1636, 0.6343], ["O", 0.1538, 0.2784, 0.7987]]}, "structure_after_r2scan": {"lattice_angstrom": [[9.228, 5.328, 0.0], [-9.228, 5.328, 0.0], [0.0, 0.0, 45.7]], "sites_fractional": [["Si", 0.9995, 0.4964, 0.6001], ["Si", 0.1649, 0.8324, 0.5999], ["Si", 0.0009, 0.0011, 0.5985], ["Si", 0.1656, 0.3341, 0.5996], ["Si", 0.3362, 0.6698, 0.5995], ["Si", 0.3306, 0.1683, 0.6011], ["Si", 0.5003, 0.5025, 0.5999], ["Si", 0.6704, 0.8329, 0.5992], ["Si", 0.4976, 0.998, 0.6008], ["Si", 0.6656, 0.3333, 0.5987], ["Si", 0.8308, 0.6619, 0.5997], ["Si", 0.8334, 0.1657, 0.5985], ["C", 0.1666, 0.6662, 0.5867], ["C", 0.3322, 0.0009, 0.587], ["C", 0.1661, 0.1676, 0.5857], ["C", 0.3332, 0.501, 0.5864], ["C", 0.5033, 0.8349, 0.5859], ["C", 0.4982, 0.3337, 0.5865], ["C", 0.6674, 0.6657, 0.5857], ["C", 0.834, 0.9998, 0.5855], ["C", 0.6648, 0.1652, 0.5865], ["C", 0.8341, 0.4993, 0.5858], ["C", 0.9973, 0.8313, 0.5862], ["C", 0.9995, 0.3323, 0.5854], ["Si", 0.1666, 0.6664, 0.545], ["Si", 0.3332, 0.0003, 0.5452], ["Si", 0.1667, 0.1669, 0.5446], ["Si", 0.3333, 0.5001, 0.5448], ["Si", 0.5007, 0.8337, 0.5447], ["Si", 0.4992, 0.3332, 0.5449], ["Si", 0.6667, 0.6663, 0.5445], ["Si", 0.8334, 0.9999, 0.5443], ["Si", 0.6658, 0.166, 0.5448], ["Si", 0.8336, 0.5001, 0.5446], ["Si", 0.9992, 0.8326, 0.5447], ["Si", 0.0, 0.3332, 0.5444], ["C", 0.1667, 0.5, 0.5309], ["C", 0.3333, 0.8333, 0.5309], ["C", 0.1667, 1.0, 0.5309], ["C", 0.3333, 0.3333, 0.5309], ["C", 0.5, 0.6667, 0.5309], ["C", 0.5, 0.1667, 0.5309], ["C", 0.6667, 0.5, 0.5309], ["C", 0.8333, 0.8333, 0.5309], ["C", 0.6667, 1.0, 0.5309], ["C", 0.8333, 0.3333, 0.5309], ["C", 0.0, 0.6667, 0.5309], ["C", 0.0, 0.1667, 0.5309], ["Si", 0.1667, 0.5, 0.4895], ["Si", 0.3333, 0.8333, 0.4895], ["Si", 0.1667, 1.0, 0.4895], ["Si", 0.3333, 0.3333, 0.4895], ["Si", 0.5, 0.6667, 0.4895], ["Si", 0.5, 0.1667, 0.4895], ["Si", 0.6667, 0.5, 0.4895], ["Si", 0.8333, 0.8333, 0.4895], ["Si", 0.6667, 1.0, 0.4895], ["Si", 0.8333, 0.3333, 0.4895], ["Si", 0.0, 0.6667, 0.4895], ["Si", 0.0, 0.1667, 0.4895], ["C", 0.1667, 0.6667, 0.4757], ["C", 0.3333, 0.0, 0.4757], ["C", 0.1667, 0.1667, 0.4757], ["C", 0.3333, 0.5, 0.4757], ["C", 0.5, 0.8333, 0.4757], ["C", 0.5, 0.3333, 0.4757], ["C", 0.6667, 0.6667, 0.4757], ["C", 0.8333, 0.0, 0.4757], ["C", 0.6667, 0.1667, 0.4757], ["C", 0.8333, 0.5, 0.4757], ["C", 0.0, 0.8333, 0.4757], ["C", 0.0, 0.3333, 0.4757], ["Si", 0.1667, 0.6667, 0.4344], ["Si", 0.3333, 0.0, 0.4344], ["Si", 0.1667, 0.1667, 0.4344], ["Si", 0.3333, 0.5, 0.4344], ["Si", 0.5, 0.8333, 0.4344], ["Si", 0.5, 0.3333, 0.4344], ["Si", 0.6667, 0.6667, 0.4344], ["Si", 0.8333, 0.0, 0.4344], ["Si", 0.6667, 0.1667, 0.4344], ["Si", 0.8333, 0.5, 0.4344], ["Si", 0.0, 0.8333, 0.4344], ["Si", 0.0, 0.3333, 0.4344], ["C", 1.0, 0.5, 0.4207], ["C", 0.1667, 0.8333, 0.4207], ["C", 0.0, 0.0, 0.4207], ["C", 0.1667, 0.3333, 0.4207], ["C", 0.3333, 0.6667, 0.4207], ["C", 0.3333, 0.1667, 0.4207], ["C", 0.5, 0.5, 0.4207], ["C", 0.6667, 0.8333, 0.4207], ["C", 0.5, 1.0, 0.4207], ["C", 0.6667, 0.3333, 0.4207], ["C", 0.8333, 0.6667, 0.4207], ["C", 0.8333, 0.1667, 0.4207], ["Si", 1.0, 0.5, 0.3793], ["Si", 0.1667, 0.8333, 0.3793], ["Si", 0.0, 0.0, 0.3793], ["Si", 0.1667, 0.3333, 0.3793], ["Si", 0.3333, 0.6667, 0.3793], ["Si", 0.3333, 0.1667, 0.3793], ["Si", 0.5, 0.5, 0.3793], ["Si", 0.6667, 0.8333, 0.3793], ["Si", 0.5, 1.0, 0.3793], ["Si", 0.6667, 0.3333, 0.3793], ["Si", 0.8333, 0.6667, 0.3793], ["Si", 0.8333, 0.1667, 0.3793], ["C", 0.1667, 0.6667, 0.3655], ["C", 0.3333, 0.0, 0.3655], ["C", 0.1667, 0.1667, 0.3655], ["C", 0.3333, 0.5, 0.3655], ["C", 0.5, 0.8333, 0.3655], ["C", 0.5, 0.3333, 0.3655], ["C", 0.6667, 0.6667, 0.3655], ["C", 0.8333, 0.0, 0.3655], ["C", 0.6667, 0.1667, 0.3655], ["C", 0.8333, 0.5, 0.3655], ["C", 0.0, 0.8333, 0.3655], ["C", 0.0, 0.3333, 0.3655], ["H", 0.1667, 0.6667, 0.3421], ["H", 0.3333, 0.0, 0.3421], ["H", 0.1667, 0.1667, 0.3421], ["H", 0.3333, 0.5, 0.3421], ["H", 0.5, 0.8333, 0.3421], ["H", 0.5, 0.3333, 0.3421], ["H", 0.6667, 0.6667, 0.3421], ["H", 0.8333, 0.0, 0.3421], ["H", 0.6667, 0.1667, 0.3421], ["H", 0.8333, 0.5, 0.3421], ["H", 0.0, 0.8333, 0.3421], ["H", 0.0, 0.3333, 0.3421], ["Si", 0.9992, 0.4982, 1.0], ["Si", 0.1682, 0.8359, 0.9991], ["Si", 0.9988, 0.9985, 0.9996], ["Si", 0.1657, 0.3328, 0.0004], ["Si", 0.3348, 0.6674, 0.0004], ["Si", 0.3324, 0.1653, 0.9995], ["Si", 0.4998, 0.4992, 0.0002], ["Si", 0.6659, 0.8331, 0.9999], ["Si", 0.4994, 0.9981, 0.0008], ["Si", 0.6679, 0.3342, 1.0], ["Si", 0.8342, 0.6659, 0.9999], ["Si", 0.8315, 0.1652, 0.0008], ["C", 0.166, 0.6661, 0.0127], ["C", 0.3345, 0.0001, 0.0139], ["C", 0.1661, 0.1661, 0.0133], ["C", 0.3331, 0.4995, 0.0136], ["C", 0.5006, 0.8332, 0.0142], ["C", 0.5006, 0.3328, 0.0132], ["C", 0.6669, 0.667, 0.0133], ["C", 0.8324, 0.9995, 0.0137], ["C", 0.6658, 0.1665, 0.0135], ["C", 0.8337, 0.4992, 0.0138], ["C", 0.0004, 0.8331, 0.0134], ["C", 0.9983, 0.332, 0.0139], ["Si", 0.1663, 0.6666, 0.0546], ["Si", 0.3334, 0.9999, 0.055], ["Si", 0.1665, 0.1663, 0.0548], ["Si", 0.3332, 0.4998, 0.055], ["Si", 0.5001, 0.8332, 0.0553], ["Si", 0.5001, 0.3331, 0.0548], ["Si", 0.6668, 0.6669, 0.0548], ["Si", 0.8332, 0.9997, 0.055], ["Si", 0.6663, 0.1667, 0.0551], ["Si", 0.8334, 0.4999, 0.0551], ["Si", 0.0002, 0.8333, 0.0547], ["Si", 0.9995, 0.333, 0.0552], ["C", 0.1667, 0.5, 0.0688], ["C", 0.3333, 0.8333, 0.0688], ["C", 0.1667, 1.0, 0.0688], ["C", 0.3333, 0.3333, 0.0688], ["C", 0.5, 0.6667, 0.0688], ["C", 0.5, 0.1667, 0.0688], ["C", 0.6667, 0.5, 0.0688], ["C", 0.8333, 0.8333, 0.0688], ["C", 0.6667, 1.0, 0.0688], ["C", 0.8333, 0.3333, 0.0688], ["C", 0.0, 0.6667, 0.0688], ["C", 0.0, 0.1667, 0.0688], ["Si", 0.1667, 0.5, 0.1102], ["Si", 0.3333, 0.8333, 0.1102], ["Si", 0.1667, 1.0, 0.1102], ["Si", 0.3333, 0.3333, 0.1102], ["Si", 0.5, 0.6667, 0.1102], ["Si", 0.5, 0.1667, 0.1102], ["Si", 0.6667, 0.5, 0.1102], ["Si", 0.8333, 0.8333, 0.1102], ["Si", 0.6667, 1.0, 0.1102], ["Si", 0.8333, 0.3333, 0.1102], ["Si", 0.0, 0.6667, 0.1102], ["Si", 0.0, 0.1667, 0.1102], ["C", 0.1667, 0.6667, 0.124], ["C", 0.3333, 0.0, 0.124], ["C", 0.1667, 0.1667, 0.124], ["C", 0.3333, 0.5, 0.124], ["C", 0.5, 0.8333, 0.124], ["C", 0.5, 0.3333, 0.124], ["C", 0.6667, 0.6667, 0.124], ["C", 0.8333, 0.0, 0.124], ["C", 0.6667, 0.1667, 0.124], ["C", 0.8333, 0.5, 0.124], ["C", 0.0, 0.8333, 0.124], ["C", 0.0, 0.3333, 0.124], ["Si", 0.1667, 0.6667, 0.1653], ["Si", 0.3333, 0.0, 0.1653], ["Si", 0.1667, 0.1667, 0.1653], ["Si", 0.3333, 0.5, 0.1653], ["Si", 0.5, 0.8333, 0.1653], ["Si", 0.5, 0.3333, 0.1653], ["Si", 0.6667, 0.6667, 0.1653], ["Si", 0.8333, 0.0, 0.1653], ["Si", 0.6667, 0.1667, 0.1653], ["Si", 0.8333, 0.5, 0.1653], ["Si", 0.0, 0.8333, 0.1653], ["Si", 0.0, 0.3333, 0.1653], ["C", 1.0, 0.5, 0.1789], ["C", 0.1667, 0.8333, 0.1789], ["C", 0.0, 0.0, 0.1789], ["C", 0.1667, 0.3333, 0.1789], ["C", 0.3333, 0.6667, 0.1789], ["C", 0.3333, 0.1667, 0.1789], ["C", 0.5, 0.5, 0.1789], ["C", 0.6667, 0.8333, 0.1789], ["C", 0.5, 1.0, 0.1789], ["C", 0.6667, 0.3333, 0.1789], ["C", 0.8333, 0.6667, 0.1789], ["C", 0.8333, 0.1667, 0.1789], ["Si", 1.0, 0.5, 0.2204], ["Si", 0.1667, 0.8333, 0.2204], ["Si", 0.0, 0.0, 0.2204], ["Si", 0.1667, 0.3333, 0.2204], ["Si", 0.3333, 0.6667, 0.2204], ["Si", 0.3333, 0.1667, 0.2204], ["Si", 0.5, 0.5, 0.2204], ["Si", 0.6667, 0.8333, 0.2204], ["Si", 0.5, 1.0, 0.2204], ["Si", 0.6667, 0.3333, 0.2204], ["Si", 0.8333, 0.6667, 0.2204], ["Si", 0.8333, 0.1667, 0.2204], ["C", 0.1667, 0.6667, 0.2342], ["C", 0.3333, 0.0, 0.2342], ["C", 0.1667, 0.1667, 0.2342], ["C", 0.3333, 0.5, 0.2342], ["C", 0.5, 0.8333, 0.2342], ["C", 0.5, 0.3333, 0.2342], ["C", 0.6667, 0.6667, 0.2342], ["C", 0.8333, 0.0, 0.2342], ["C", 0.6667, 0.1667, 0.2342], ["C", 0.8333, 0.5, 0.2342], ["C", 0.0, 0.8333, 0.2342], ["C", 0.0, 0.3333, 0.2342], ["H", 0.1667, 0.6667, 0.2576], ["H", 0.3333, 0.0, 0.2576], ["H", 0.1667, 0.1667, 0.2576], ["H", 0.3333, 0.5, 0.2576], ["H", 0.5, 0.8333, 0.2576], ["H", 0.5, 0.3333, 0.2576], ["H", 0.6667, 0.6667, 0.2576], ["H", 0.8333, 0.0, 0.2576], ["H", 0.6667, 0.1667, 0.2576], ["H", 0.8333, 0.5, 0.2576], ["H", 0.0, 0.8333, 0.2576], ["H", 0.0, 0.3333, 0.2576], ["O", 0.153, 0.3388, 0.9648], ["O", 0.8017, 0.2239, 0.7435], ["Ti", 0.0239, 0.3357, 0.9387], ["Sn", 0.9451, 0.3374, 0.6665], ["O", 0.5505, 0.2909, 0.6893], ["O", 0.9625, 0.7035, 0.799], ["Ti", 0.4822, 0.6472, 0.7742], ["O", 0.976, 0.5348, 0.7441], ["Ti", 0.1954, 0.8108, 0.8829], ["Sn", 0.1855, 0.2008, 0.6631], ["Sn", 0.6989, 0.9109, 0.8702], ["O", 0.4489, 0.5229, 0.8539], ["Ti", 0.9699, 0.3718, 0.7545], ["O", 0.0146, 0.0243, 0.7468], ["O", 0.9957, 0.1804, 0.6797], ["O", 0.8259, 0.1624, 0.9636], ["O", 0.6833, 0.531, 0.9114], ["O", 0.9697, 0.6574, 0.9079], ["O", 0.1785, 0.847, 0.9639], ["O", 0.6829, 0.3351, 0.9632], ["O", 0.9651, 0.1722, 0.9168], ["Ti", 0.4671, 0.8033, 0.9362], ["O", 0.1436, 0.0195, 0.6876], ["O", 0.1253, 0.336, 0.7431], ["Sn", 0.9965, 0.8298, 0.6579], ["Sn", 0.4842, 0.3921, 0.718], ["Sn", 0.4613, 0.2264, 0.7813], ["O", 0.6539, 0.9768, 0.916], ["O", 0.8595, 0.8775, 0.6871], ["O", 0.5059, 0.9958, 0.964], ["O", 0.3378, 0.2517, 0.7493], ["O", 0.3213, 0.1776, 0.6366], ["O", 0.5837, 0.8578, 0.6803], ["Ti", 0.1579, 0.1993, 0.7637], ["Ti", 0.5087, 0.5108, 0.9256], ["Sn", 0.1171, 0.6754, 0.7153], ["O", 0.4891, 0.0291, 0.7311], ["O", 0.9896, 0.995, 0.9641], ["O", 0.3194, 0.8404, 0.7885], ["Ti", 0.5546, 0.66, 0.6654], ["O", 0.8297, 0.433, 0.6852], ["Sn", 0.6561, 0.1616, 0.9353], ["O", 0.8214, 0.8641, 0.9024], ["O", 0.5139, 0.5226, 0.6358], ["O", 0.2398, 0.0699, 0.7885], ["O", 0.9774, 0.7277, 0.6956], ["O", 0.5588, 0.1144, 0.7889], ["O", 0.907, 0.4154, 0.8548], ["Ti", 0.0148, 0.9173, 0.7163], ["O", 0.4994, 0.4971, 0.9646], ["O", 0.1294, 0.6052, 0.8237], ["O", 0.5079, 0.3617, 0.8127], ["Ti", 0.9406, 0.3031, 0.8767], ["O", 0.0979, 0.4804, 0.6952], ["O", 0.571, 0.8402, 0.7673], ["O", 0.7541, 0.5382, 0.8466], ["O", 0.554, 0.8746, 0.8398], ["O", 0.7493, 0.1623, 0.6848], ["O", 0.0182, 0.7419, 0.8575], ["O", 0.2851, 0.6718, 0.8715], ["Sn", 0.1419, 0.859, 0.7841], ["O", 0.1822, 0.9507, 0.9016], ["O", 0.6129, 0.6354, 0.7951], ["O", 0.8296, 0.6546, 0.6371], ["O", 0.9794, 0.3683, 0.7943], ["Ti", 0.7011, 0.4557, 0.6657], ["Sn", 0.8441, 0.5166, 0.9376], ["O", 0.6636, 0.8429, 0.9635], ["O", 0.9949, 0.4849, 0.6355], ["O", 0.4876, 0.9847, 0.6366], ["O", 0.6254, 0.564, 0.6889], ["Ti", 0.1437, 0.4251, 0.815], ["Ti", 0.5906, 0.538, 0.8306], ["O", 0.0046, 0.0007, 0.6353], ["O", 0.3421, 0.8388, 0.9172], ["O", 0.1107, 0.4441, 0.9066], ["O", 0.2997, 0.3381, 0.6957], ["Sn", 0.7897, 0.006, 0.6676], ["O", 0.3314, 0.1624, 0.9642], ["O", 0.8348, 0.3303, 0.9163], ["O", 0.2742, 0.8097, 0.6882], ["O", 0.6048, 0.3402, 0.7458], ["O", 0.391, 0.6073, 0.6841], ["O", 0.7291, 0.7542, 0.8533], ["O", 0.9882, 0.4817, 0.9634], ["O", 0.3479, 0.3806, 0.9084], ["Sn", 0.8325, 0.6923, 0.8824], ["O", 0.6709, 0.3442, 0.6343], ["O", 0.3361, 0.5909, 0.8029], ["O", 0.4447, 0.5344, 0.7399], ["O", 0.4876, 0.6684, 0.9131], ["O", 0.1606, 0.3341, 0.6354], ["Sn", 0.8396, 0.9824, 0.9376], ["O", 0.1253, 0.3619, 0.854], ["Ti", 0.9496, 0.5906, 0.832], ["Sn", 0.2943, 0.497, 0.8821], ["Sn", 0.3077, 0.0079, 0.9367], ["O", 0.121, 0.8438, 0.7406], ["O", 0.154, 0.8288, 0.6356], ["Sn", 0.3458, 0.7633, 0.831], ["O", 0.3525, 0.6816, 0.9648], ["O", 0.2924, 0.8999, 0.8506], ["O", 0.8313, 0.6554, 0.9645], ["O", 0.3553, 0.6881, 0.6352], ["O", 0.8243, 0.121, 0.8638], ["O", 0.6893, 0.8315, 0.6353], ["O", 0.4895, 0.1476, 0.9158], ["Sn", 0.6539, 0.2167, 0.7162], ["Ti", 0.265, 0.4999, 0.715], ["O", 0.2726, 0.6434, 0.7367], ["Ti", 0.4932, 0.9566, 0.7662], ["Ti", 0.4087, 0.8316, 0.6631], ["O", 0.8387, 0.1609, 0.6344], ["O", 0.1757, 0.284, 0.7983]]}, "definitions": "The barrier for holes is the channel's valence edge less the insulator's, and that for electrons is the insulator's conduction edge less the channel's. By our own rule, the glass's valence edge passes over one filled level for every 20 anions, which in oxides usually puts it 0.2 to 0.7 eV under the highest, and with nitrogen can put it further. Its conduction edge passes over up to as many empty levels that are spread over fewer than ten atoms.", "run_times": ["r²SCAN and HSE06 on the channel's crystal (8 atoms): 8 s on 16 vCPUs (Intel Xeon).", "melt, quench and vibrations of the glass with PET-MAD, 6 runs (108 atoms): 1,410 to 3,450 s each on 4 vCPUs (AMD EPYC).", "r²SCAN relaxation of the glass in the DFT code, 6 runs (108 atoms): 297 to 1,171 s each on 16 vCPUs (Intel Xeon).", "levels of the glass in the DFT code, once with HSE06 and twice with dielectric-dependent PBE0, 6 runs (108 atoms): 498 to 1,029 s each on 16 vCPUs (Intel Xeon).", "melt and quench of the insulator on the channel with PET-MAD, 10 runs (282 atoms): 1,013 to 1,596 s each on 16 vCPUs (AMD EPYC, Intel Xeon).", "r²SCAN relaxation of the stack in the DFT code, 10 runs (378 atoms): 293 to 810 s each on 16 vCPUs (Intel Xeon)."]}